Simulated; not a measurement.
{"what": "The passage of one Cs atom through monolayer 1T-HfSe₂ with one Se vacancy in the upper face.", "series": ["Metals through monolayer 1T-HfSe₂ with one Se vacancy in the upper face (the metal changes)", "Cs through openings in monolayer 1T-HfSe₂ (the opening changes)", "Cs through sheets with one chalcogen vacancy in the upper face (the sheet changes)"], "method": "Plane-wave PAW DFT in our DFT code, with a smooth cutoff about 450 eV, Gaussian smearing of 0.01 eV, a dipole correction and a search for lower electronic states at each minimum and top. Structures, and every value that names no other method, are from r²SCAN+rVV10 on Γ alone, at its own lattice constant. The values of HSE06+rVV10, rev-vdW-DF2, RPBE are single points at those structures, and not their own minima or saddles. HSE06's rVV10 has our DFT code's own fitted damping. RPBE has no dispersion. Each value under energies includes the change that r²SCAN+rVV10 gave on a Γ-centred 3×3 k-mesh. The periodic cell is neutral, with one guest, and the sheet free-standing, with no substrate, metal film or field. Energies are static, with no zero-point or thermal terms, and with collinear spin and no spin–orbit coupling.", "search": "The learned potential PET-MAD-S 1.6 proposed the structures: it dropped the atom on up to ten spots of each face (or of one, where they're alike) and put it at 16 random places in the sheet, all within 2.8 Å of the defect's middle, and relaxed 15 ways through, of which 3 had their minima relaxed in DFT. The minima and tops given here were then relaxed in r²SCAN+rVV10, with every atom free and the cell fixed, the tops by a climbing elastic band. The atom was also dropped into the widest channel in r²SCAN+rVV10 itself. The path is the lowest over all those hops, which may be joined through copies by symmetry. Hops that looked far lower than the highest weren't climbed. No path was tried on which the atom stays behind in place of one of the sheet's, so a lower route may exist.", "lab_check": "The barriers are unchecked, as we found no measured one for a metal's passage through a known opening. Against related measurements, mostly on supported sheets or bulk crystals, r²SCAN+rVV10 missed two of our marks. Taking a top under the free atom's energy plus 0.3 eV as passable, it gave 4 of 5 reported outcomes (3 of them inferred with DFT's help), but not the only one that was blocked, Au at bilayer silica. For K on graphene it gave a binding 46% (0.46 eV) stronger, and a height just over 7% lower, than those on graphite, against marks of 25% and 7%. It met our marks on 6 bond lengths in graphene's holes (1.2% off on average; 4 are EXAFS fits of N-doped carbon powders) and on adatoms' sites and magnetism (5 of 6 right, but not Co's site).", "known_errors": "The search can miss a lower path or minimum. A second one, with other random starts and twice the effort, moved 5 of 58 random cases' barriers by over 0.1 eV: one down by 0.4 eV (53%), and four up by 8 to 14%. Another learned potential led DFT to a barrier over 0.1 eV lower in 2 of 27 (by 4 to 5%), and to such a deeper minimum in 1 of 28 (by 7% of its binding). Cells about twice as large moved 10 barriers by 0.05 eV on average (1.5% of their mean, but 45% of the smallest), and their binding energies by up to 7%, though the cases that depend most on the k-mesh weren't among them. In 4 cases VASP, on the same structures, differed by up to 0.02 eV in the barrier (at most 8%) and up to 0.13 eV in the binding energy (29% of that one).", "definitions": "A minimum counts if the guest has pulled none of the sheet's atoms from its place and lies within 3.6 Å of the defect's axis, or else only where no other was found. A landing is the lowest such one that an atom dropped from that side relaxed into, which can lie within the sheet, or at which the proposed paths stopped at over 2.1 Å from the middle on that side, if the way from there has the same top. A barrier is the path's top over that landing, so it leaves out the energy to get away again afterwards. The binding energy is the free atom's and the empty sheet's, less that of the deepest minimum that counts, which needn't lie on the path. A height is over the sheet's middle plane, as that lies about the atom. The solid metal is bcc Cs.", "doubts": ["Some of these results are doubtful; see the notes after them."], "empty_sheet": {"cell": "Hf16Se31", "unstrained_lattice_constant_A": 3.755, "faces_are_alike": false, "widest_straight_channel_radius_to_the_nuclei_A": 2.09, "cell_moment_muB": {"r²SCAN+rVV10": 0.0, "HSE06+rVV10": 0.0, "rev-vdW-DF2": 0.0, "RPBE": 0.0}, "highest_filled_and_lowest_empty_level_from_the_upper_vacuum_eV": {"r²SCAN+rVV10": [-4.99, -4.84], "HSE06+rVV10": [-5.04, -4.71]}, "about": "This is the lowest form that was found from starts near the plain cut. One whose atoms have hopped to other sites could be lower.", "largest_move_as_the_opening_relaxed_A": 0.43}, "free_atom_moment_muB": {"r²SCAN+rVV10": 1.0, "HSE06+rVV10": 1.0, "rev-vdW-DF2": 1.0, "RPBE": 1.0}, "energies": {"barrier_from_above_eV": {"r²SCAN+rVV10": 5.85, "HSE06+rVV10": 5.56, "rev-vdW-DF2": 5.36, "RPBE": 5.7}, "barrier_from_below_eV": {"r²SCAN+rVV10": 5.79, "HSE06+rVV10": 5.52, "rev-vdW-DF2": 5.3, "RPBE": 5.71}, "binding_energy_eV": {"r²SCAN+rVV10": 2.68, "HSE06+rVV10": 2.58, "rev-vdW-DF2": 2.52, "RPBE": 2.08}, "top_over_the_free_atom_eV": {"r²SCAN+rVV10": 3.16, "HSE06+rVV10": 2.98, "rev-vdW-DF2": 2.84, "RPBE": 3.62}, "deepest_minimum_over_the_solid_metal_eV": {"r²SCAN+rVV10": -1.91}, "top_over_the_solid_metal_eV": {"r²SCAN+rVV10": 3.94}, "deepest_minimum_over_an_adatom_on_the_perfect_sheet_eV": {"r²SCAN+rVV10": 0.19, "HSE06+rVV10": 0.22, "rev-vdW-DF2": 0.18, "RPBE": 0.24}, "top_over_an_adatom_on_the_perfect_sheet_eV": {"r²SCAN+rVV10": 6.04, "HSE06+rVV10": 5.78, "rev-vdW-DF2": 5.54, "RPBE": 5.94}}, "agreement": {"barrier_from_above": "The 4 functionals span 0.49 eV (8% of r²SCAN+rVV10's value), and agree on the sign.", "binding_energy": "The 4 functionals span 0.60 eV (22% of r²SCAN+rVV10's value), and agree on the sign.", "top_over_the_free_atom": "The 4 functionals span 0.78 eV (25% of r²SCAN+rVV10's value), and agree on the sign."}, "rates": {"about": "log₁₀ of the passages a second of an atom at the upper landing, by Arrhenius's law with an assumed, and not calculated, attempt frequency of 10¹³ per second. It leaves out getting away on the far side, and the atom's leaving by easier ways.", "at_100_C": {"r²SCAN+rVV10": -66.0, "HSE06+rVV10": -62.1, "rev-vdW-DF2": -59.4, "RPBE": -64.0, "spread_in_decades": 6.6}, "at_400_C": {"r²SCAN+rVV10": -30.8, "HSE06+rVV10": -28.6, "rev-vdW-DF2": -27.1, "RPBE": -29.7, "spread_in_decades": 3.7}}, "landing_from_above": {"height_A": 3.3, "nearest_neighbours_A": {"Se": [3.98, 3.99, 3.99, 3.99, 3.99, 4.0], "Hf": [4.31, 4.32, 4.32]}, "guest_hirshfeld_moment_muB": 0.01, "guest_bader_charge_e": 0.87, "largest_move_of_a_sheet_atom_A": 0.1, "cell_moment_muB": {"r²SCAN+rVV10": 1.0, "HSE06+rVV10": 1.0, "rev-vdW-DF2": 1.0, "RPBE": 1.0}, "highest_filled_and_lowest_empty_level_from_the_upper_vacuum_eV": {"r²SCAN+rVV10": [-4.04, -3.95], "HSE06+rVV10": [-4.1, -3.85]}}, "landing_from_below": {"height_A": -4.21, "nearest_neighbours_A": {"Se": [3.49, 3.5, 3.5]}, "guest_hirshfeld_moment_muB": 0.0, "guest_bader_charge_e": 0.89, "largest_move_of_a_sheet_atom_A": 0.06, "cell_moment_muB": {"r²SCAN+rVV10": 1.0, "HSE06+rVV10": 1.0, "rev-vdW-DF2": 1.0, "RPBE": 1.0}, "highest_filled_and_lowest_empty_level_from_the_upper_vacuum_eV": {"r²SCAN+rVV10": [-4.95, -4.87], "HSE06+rVV10": [-4.99, -4.75]}}, "top_of_the_path": {"height_A": -1.0, "nearest_neighbours_A": {"Se": [3.08, 3.1, 3.11, 3.7, 3.8, 3.84], "Hf": [3.79, 3.8, 3.89, 3.98, 4.08, 4.37]}, "guest_hirshfeld_moment_muB": 0.0, "guest_bader_charge_e": 0.72, "sheet_bonds_opened": ["Hf–Se from 2.64 to 5.86 Å", "Hf–Se from 2.64 to 5.97 Å", "Hf–Se from 2.67 to 3.97 Å"], "sheet_bonds_made": ["Hf–Se from 4.40 to 2.52 Å"], "largest_move_of_a_sheet_atom_A": 2.59, "cell_moment_muB": {"r²SCAN+rVV10": 1.0, "HSE06+rVV10": 1.0, "rev-vdW-DF2": 1.0, "RPBE": 1.0}, "about_the_moments": "On the finer k-mesh r²SCAN+rVV10 gives the cell 0.56 μB, so these moments, and the splitting of any levels, come partly from the coarser one.", "highest_filled_and_lowest_empty_level_from_the_upper_vacuum_eV": {"r²SCAN+rVV10": [-4.81, -4.59], "HSE06+rVV10": [-4.88, -4.48]}, "energy_of_bending_the_sheet_alone_eV": 4.87}, "path": {"about": "From above to below, in r²SCAN+rVV10, without the finer mesh. Energies count from the landing from above, and the images' include the smearing's entropy.", "steps": [{"minimum_eV": 0.0, "height_A": 3.3, "nearest_neighbours_A": {"Se": [3.98, 3.99, 3.99, 3.99, 3.99, 4.0], "Hf": [4.31, 4.32, 4.32]}}, {"hop": "climbed", "top_eV": 5.49, "images_height_A": [3.3, 2.86, 2.42, 0.82, -1.0, -3.2, -4.49, -4.31, -4.21], "images_eV": [0.0, 1.46, 2.76, 4.08, 5.49, 3.65, 2.21, 0.13, 0.04], "images_cell_moment_muB": [1.0, 1.0, 1.0, 1.0, 1.0, 1.0, 1.0, 1.0, 1.0]}, {"minimum_eV": 0.04, "height_A": -4.21, "nearest_neighbours_A": {"Se": [3.49, 3.5, 3.5]}}], "crosses_this_far_from_the_axis_A": 0.9, "higher_paths_tops_eV": [6.23, 6.25]}, "structures": {"about": "Cartesian positions in Å, from r²SCAN+rVV10, of the guest and of 24 of the sheet's atoms about its way.", "cell": [[15.019, 0.0, 0.0], [-7.51, 13.007, 0.0], [0.0, 0.0, 17.0]], "empty": ["Hf -2.17 1.26 -0.26", "Se -1.81 -1.05 -1.49", "Se -1.87 3.17 1.50", "Se -3.93 2.27 -1.70", "Hf 0.00 -2.51 -0.26", "Se 1.81 -3.20 1.50", "Se 0.00 -4.53 -1.70", "Hf 2.18 1.26 -0.26", "Se 3.68 0.04 1.50", "Se 1.81 -1.05 -1.49", "Hf 0.00 4.35 0.00", "Se 1.87 3.17 1.50", "Se 0.00 2.10 -1.49", "Se -1.89 5.42 -1.53", "Hf 3.77 -2.18 0.00", "Hf 5.71 1.07 0.06", "Se 5.64 -1.08 -1.53", "Hf 3.78 4.41 0.06", "Se 5.62 3.25 1.62", "Se 3.93 2.27 -1.70", "Se 1.89 5.42 -1.53", "Se -3.68 0.04 1.50", "Hf -3.77 -2.18 0.00", "Se -1.81 -3.20 1.50"], "landing_from_above": ["Cs 0.01 0.00 3.16", "Hf -2.17 1.25 -0.35", "Se -1.83 -1.06 -1.56", "Se -1.84 3.12 1.48", "Se -3.97 2.29 -1.71", "Hf 0.00 -2.51 -0.36", "Se 1.78 -3.16 1.48", "Se 0.00 -4.58 -1.71", "Hf 2.17 1.25 -0.35", "Se 3.62 0.04 1.49", "Se 1.83 -1.06 -1.56", "Hf 0.00 4.38 -0.02", "Se 1.84 3.12 1.47", "Se 0.00 2.12 -1.56", "Se -1.91 5.43 -1.52", "Hf 3.79 -2.18 -0.02", "Hf 5.71 1.09 0.08", "Se 5.65 -1.06 -1.53", "Hf 3.80 4.40 0.09", "Se 5.61 3.23 1.67", "Se 3.97 2.29 -1.71", "Se 1.91 5.43 -1.52", "Se -3.62 0.03 1.49", "Hf -3.79 -2.19 -0.02", "Se -1.78 -3.16 1.47"], "landing_from_below": ["Cs 0.01 0.00 -4.26", "Hf -2.19 1.26 -0.22", "Se -1.82 -1.05 -1.47", "Se -1.87 3.18 1.50", "Se -3.91 2.26 -1.70", "Hf -0.01 -2.53 -0.21", "Se 1.82 -3.21 1.51", "Se 0.00 -4.52 -1.69", "Hf 2.19 1.27 -0.20", "Se 3.69 0.03 1.51", "Se 1.82 -1.05 -1.46", "Hf 0.00 4.40 0.02", "Se 1.86 3.19 1.52", "Se 0.00 2.10 -1.47", "Se -1.88 5.42 -1.56", "Hf 3.82 -2.20 0.02", "Hf 5.72 1.08 0.06", "Se 5.64 -1.07 -1.54", "Hf 3.80 4.42 0.05", "Se 5.62 3.25 1.60", "Se 3.91 2.26 -1.69", "Se 1.89 5.42 -1.55", "Se -3.69 0.03 1.51", "Hf -3.81 -2.20 0.02", "Se -1.83 -3.21 1.52"], "top_of_the_path": ["Cs 1.50 0.94 -1.21", "Hf -2.24 1.37 -0.71", "Se -1.71 -1.02 -1.71", "Se -1.83 3.07 1.23", "Se -4.24 2.34 -1.78", "Hf 0.07 -2.62 -0.57", "Se 1.71 -3.16 1.39", "Se -0.05 -4.82 -1.71", "Hf 3.69 2.23 1.61", "Se 3.75 -0.27 1.65", "Se 1.97 -1.97 -2.10", "Hf -0.24 4.43 -0.41", "Se 1.57 3.53 1.43", "Se -0.79 2.74 -2.31", "Se -2.18 5.62 -1.62", "Hf 3.71 -2.33 -0.17", "Hf 5.94 0.80 0.33", "Se 5.62 -1.09 -1.51", "Hf 3.44 4.72 -0.20", "Se 6.02 2.95 2.23", "Se 4.23 2.36 -0.90", "Se 1.73 5.55 -1.85", "Se -3.50 0.07 1.30", "Hf -3.69 -2.16 -0.16", "Se -1.76 -3.15 1.36"]}, "notes_on_the_results": {"doubts": ["The finer k-mesh moved r²SCAN+rVV10's barrier from 5.49 to 5.85 eV, so it probably depends on the cell's size too. On that mesh the guest leaves a band partly filled, which at this coverage costs an energy that a lone atom wouldn't pay."]}, "run_times": ["relaxation with r²SCAN+rVV10 in our DFT code (3 atoms): 8 s on 8 vCPUs (AMD EPYC).", "starting structures, relaxed by the learned potential PET-MAD-S 1.6 (47 atoms): 27 s on 4 vCPUs (AMD EPYC).", "r²SCAN+rVV10 relaxations in our DFT code, with searches for lower electronic states, 21 runs (47 to 48 atoms): 92 to 733 s each on 16 vCPUs (AMD EPYC, AMD EPYC 9755, Intel Xeon).", "a search for resting places and paths, by the learned potential PET-MAD-S 1.6 (48 atoms): 416 s on 8 vCPUs (AMD EPYC).", "r²SCAN+rVV10 climbing elastic band in our DFT code, with a search for lower electronic states at its top, 3 runs (48 atoms): 932 to 1,795 s each on 16 vCPUs (AMD EPYC, AMD EPYC 9755).", "single points in our DFT code, with searches for lower electronic states, by r²SCAN+rVV10, rev-vdW-DF2, RPBE, 5 runs (1 to 48 atoms): 65 to 3,044 s each on 16 vCPUs (AMD EPYC, Intel Xeon).", "HSE06+rVV10 single point in our DFT code, started from r²SCAN+rVV10's, with searches for lower electronic states, 3 runs (48 atoms): 42 to 87 s each on one H100.", "single points in our DFT code, with searches for lower electronic states, by r²SCAN+rVV10 (47 atoms): 221 s on 16 vCPUs (AMD EPYC).", "HSE06+rVV10 single point in our DFT code, started from r²SCAN+rVV10's, with searches for lower electronic states, 2 runs (1 to 47 atoms): 26 to 49 s each on one H200.", "r²SCAN+rVV10 relaxation of the solid metal in our DFT code (1 atoms): 25 s on 8 vCPUs (Intel Xeon)."]}